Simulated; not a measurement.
{"formula": "PtAl", "space_group": "P2_13", "property": "vacancy", "of": {"defect": "Al vacancy", "charge": 0}, "method": {"name": "r²SCAN supercell, relaxed in a fixed cell", "program": "dft", "known_error": "In 25 pure metals the vacancy's energy was 0.3 eV from the measured one on average and up to 1.1 eV off; no alloy or metallic compound was checked, and of magnetic compounds only two oxides, whose O vacancies were 0.3 and 0.9 eV too high."}, "notes": ["It is in a supercell of 64 atoms that repeats every 9.8 Å.", "In the compound the chemical potential of Al is at most its element's, and wherever it is lower, the vacancy costs less by as much.", "The values leave out spin–orbit coupling."], "caution": "The crystal's structure or ground state is in some doubt; see the notes after the results.", "values": {"formation_energy_with_its_atom_put_in_its_element_eV": 3.25, "the_same_with_no_atom_moved_eV": 3.42, "element_as": "fcc Al (space group Fm-3m)", "change_of_net_moment_muB": 0.0}, "structure": {"cell": {"a": 4.879}, "sites": [["Pt", "4a", 0.0951, 0.0951, 0.0951], ["Al", "4a", 0.4059, 0.4059, 0.4059]], "relaxed_in": "r²SCAN", "starting_structure": "a calculated one from the Materials Project"}, "ground_state": {"method": "r²SCAN", "program": "dft", "energy_above_hull_meV_per_atom": 0, "magnetic_order": "none"}, "notes_on_the_results": {"notes": ["Relaxing moves the nearest atoms: 7 Pt by under 0.01 Å on average; 6 Al by 0.06 Å inwards on average.", "A learned potential (PET-OMat) gave DFT its first guess, and found no other low minimum by pushing the atoms around this vacancy.", "The remaining notes are on the crystal's structure and ground state.", "Learned potentials relaxed some other structures of this formula and put them higher, and DFT didn't calculate them, so one may still be lower.", "Spin–orbit coupling takes the ground state's density of states at the Fermi level from 0.14 to 0.17 per eV per atom."]}, "run_times": {"this_property": ["The learned potential PET-OMat, relaxations of a supercell with a vacancy (63 atoms, 1 defect position): 25 s on 16 vCPUs (AMD EPYC).", "r²SCAN relaxation in a fixed cell, 2 runs (3×3×3 k-mesh): 98 s (63 atoms, 4 steps) and 2.9 min (64 atoms, 3 steps) on 16 vCPUs (AMD EPYC).", "r²SCAN single point, 4 runs (63 atoms): from 54 s (3×3×3 k-mesh) to 8.3 min (250 k-points) on 16 vCPUs, summing to 17 min.", "r²SCAN single point, 2 runs (8 atoms): 6 s (6×6×6 k-mesh) and 24 s (2,000 k-points) on 4 vCPUs (Intel Xeon).", "Together these used 5.8 vCPU-hours.", "Its runs, timed or not, include those on the perfect crystal, but not any shared ones behind its element's energy."]}}